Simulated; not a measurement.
{"reaction": "[Sr(NEtMe)2]2 → 2 Sr(NEtMe)2", "what": "Splitting the dimer of bis(ethylmethylamido)strontium, in the gas", "ligands": {"NEtMe": "ethylmethylamido"}, "about": "Each species is calculated as one uncharged molecule in vacuum, in its lowest form found, whatever its form in a real solid, liquid or vapour. Molecules are chosen to fill series, and some have never been made.", "series": ["Splitting the dimer of M(NEtMe)2, in the gas", "Splitting the dimer of SrZ2, in the gas"], "method": {"program": "The DFT code, in Gaussian basis sets, with all electrons and scalar relativity (X2C).", "structures": "Shapes, conformers and spins were searched with the learned potential OrbMol-v2. The lowest few of each spin were then relaxed in PBE0-D3(BJ), which also gave the harmonic vibrations. That used x2c-TZVPPall on C and H, and the energies' basis on other atoms.", "energies": "Single points on those structures, each with a search for lower electronic states, in x2c-TZVPPall (quadruple zeta from K on) with added diffuse functions, and with no counterpoise correction. Open shells are unrestricted, and so is a singlet where that lowers it. Each species has the spin that is lowest in ωB97M-V, which is the main method. ωB97M(2) is a double hybrid.", "thermal_terms": "An ideal gas at 1 bar, of rigid rotors with PBE0-D3(BJ)'s unscaled harmonic vibrations. The entropy of modes under about 100 cm⁻¹ is damped by Grimme's formula. Only one conformer counts, so entropies and free energies of floppy molecules are rough. All the methods share these terms, and the spin–orbit shift.", "charges_and_bond_orders": "Intrinsic charges and spin populations come from the DFT code's own form of intrinsic atomic orbitals, and bond orders are Wiberg–Mayer indices in similar orbitals.", "spin_orbit_coupling": "Its shift is that of self-consistent two-component PBE0, in a triple-zeta basis with spin–orbit core potentials on heavy atoms. A light degenerate radical has its first-order lowering instead, and a free F, Cl or Br atom has its hydride's shift plus that lowering (an atom's from the DFT code's built-in PBE atom)."}, "check_against_measurements": "This reaction counts as unchecked, as the check had too few cases like it. On 20 measured enthalpies of splitting dimers (halides of Li, Na, K, Al, Ga, In, Sn and Fe, and Al2Me6), ωB97M-V is off by a mean of 5 kJ/mol (3.1%), and passes the marks that were set beforehand.", "check_of_the_search": "Of 139 random reactions that were searched again, with 2.5 times the effort and other random starts, 0 of 263 species and 2 of 32 saddles came out over 4 kJ/mol lower. The largest fall in a barrier was 41 kJ/mol (13%). The reaction enthalpies moved by a mean of 0.1 kJ/mol (0.04%). That leaves out 1 whose repeat hadn't ended.", "products_less_reactants": {"enthalpy_at_298_K_kJ_per_mol": {"ωB97M-V": 249.6, "PBE0-D3(BJ)": 237.1, "r²SCAN-D4": 236.9, "ωB97M(2)": 250.8}, "agreement": "The 4 values agree on its sign. They span 14 kJ/mol, or 6% of ωB97M-V's.", "its_parts_kJ_per_mol": {"ωB97M-V electronic energy": 256.6, "spin–orbit shift": 0.0, "PBE0-D3(BJ) zero-point energy": -6.6, "heating to 298 K": -0.3}, "PBE0-D3(BJ)_entropy_at_298_K_J_per_mol_K": 198, "ωB97M-V_Gibbs_energy_at_1_bar_kJ_per_mol": {"298 K": 190, "500 K": 150, "700 K": 110}, "D3(BJ)_dispersion's_part_of_PBE0's_value_kJ_per_mol": 51.2}, "ceilings_on_the_rate": {"method": "A rough ceiling, as no path was searched: the equilibrium constant, times the rate at which the two products would rejoin if every collision of hard spheres 5 Å across did so, and at most kT/h. A barrier to rejoining, a change of spin or the need to line up makes the real rate lower, perhaps by powers of ten. It's the forward rate alone, in the high-pressure limit, so a small molecule at a reactor's pressure can be far slower, and a surface far faster. The rates aren't checked against measurements, and an error of 10 kJ/mol changes one 8-fold at 300 °C. The methods share their entropies, whose error can be tenfold too, and isn't in the spread.", "200 °C": {"log10_of_the_rate_per_s": {"ωB97M-V": -7.8, "PBE0-D3(BJ)": -6.5, "r²SCAN-D4": -6.4, "ωB97M(2)": -8.0}, "spread_across_methods_in_powers_of_ten": 1.5, "in_ωB97M-V": {"set_by": "the products' parting", "ΔH_kJ_per_mol": 247, "log10_of_the_prefactor_of_exp(−ΔH/RT)_per_s": 19.4}}, "300 °C": {"log10_of_the_rate_per_s": {"ωB97M-V": -3.1, "PBE0-D3(BJ)": -1.9, "r²SCAN-D4": -1.9, "ωB97M(2)": -3.2}, "spread_across_methods_in_powers_of_ten": 1.3, "in_ωB97M-V": {"set_by": "the products' parting", "ΔH_kJ_per_mol": 245, "log10_of_the_prefactor_of_exp(−ΔH/RT)_per_s": 19.3}}, "400 °C": {"log10_of_the_rate_per_s": {"ωB97M-V": 0.3, "PBE0-D3(BJ)": 1.2, "r²SCAN-D4": 1.2, "ωB97M(2)": 0.2}, "spread_across_methods_in_powers_of_ten": 1.1, "in_ωB97M-V": {"set_by": "the products' parting", "ΔH_kJ_per_mol": 244, "log10_of_the_prefactor_of_exp(−ΔH/RT)_per_s": 19.2}}}, "species": [{"species": "[Sr(NEtMe)2]2", "name": "bis(ethylmethylamido)strontium dimer", "formula": "C12H32N4Sr2", "spin": "singlet", "starts_relaxed": {"by the learned potential": 88, "by DFT, until clearly higher": 3}, "in_PBE0-D3(BJ)": {"bonds_to_the_centre": [{"ligand": "NEtMe", "count": 1, "binds": "bridging", "distances_Å": {"Sr–N": [2.401, 2.738]}, "sum_of_those_bonds'_orders": 0.37, "ligand's_intrinsic_charge_e": -0.89}, {"ligand": "NEtMe", "count": 1, "binds": "bridging", "distances_Å": {"Sr–N": [2.396, 2.645]}, "sum_of_those_bonds'_orders": 0.38, "ligand's_intrinsic_charge_e": -0.91}, {"ligand": "NEtMe", "count": 1, "binds": "bridging", "distances_Å": {"Sr–N": [2.456, 2.604]}, "sum_of_those_bonds'_orders": 0.37, "ligand's_intrinsic_charge_e": -0.89}, {"ligand": "NEtMe", "count": 1, "distances_Å": {"Sr–N": 2.334}, "bond_order": 0.29, "relaxed_force_constant_N_per_m": 132, "ligand's_intrinsic_charge_e": -0.92}], "angles_degrees": {"N–Sr–N": [85, 87, 92]}, "distance_between_the_centres_Å": 3.259, "bond_order_between_the_centres": 0.0, "centre's_charge_e": {"intrinsic": 1.8, "Bader": 1.54}, "dipole_moment_D": 9.09, "highest_filled_level_eV": -4.05, "orbital_gap_eV": 2.76, "zero_point_energy_kJ_per_mol": 1137.7, "entropy_at_298_K_J_per_mol_K": 773, "strongest_harmonic_infrared_bands_[cm⁻¹,km/mol]": [[2849, 345], [2858, 477], [2874, 383], [2902, 302], [2942, 223]], "atoms_Å": "Sr 0.000 0.000 0.000; C 1.679 -1.175 -2.377; C 1.396 -2.477 -1.646; N 0.582 -2.280 -0.475; C 0.543 -3.494 0.296; H 2.281 -0.498 -1.755; H 0.753 -0.666 -2.670; H 2.250 -1.342 -3.292; H 0.939 -3.184 -2.368; H 2.366 -2.938 -1.385; H -0.026 -3.357 1.224; H 1.540 -3.852 0.602; H 0.089 -4.355 -0.244; C -3.665 -1.678 2.695; C -2.883 -0.530 2.058; N -1.535 -0.844 1.635; C -0.689 -1.142 2.764; H -3.175 -2.041 3.600; H -3.781 -2.527 2.010; H -4.670 -1.350 2.974; H -3.448 -0.173 1.185; H -2.888 0.317 2.771; H 0.368 -1.227 2.455; H -0.731 -0.366 3.551; H -0.901 -2.098 3.271; Sr -2.152 -2.414 -0.403; C -1.912 -1.688 -3.404; C -2.077 -0.245 -2.955; N -1.921 -0.078 -1.529; C -2.428 1.216 -1.150; H -2.739 -2.319 -3.056; H -0.966 -2.114 -3.051; H -1.908 -1.766 -4.492; H -1.369 0.386 -3.532; H -3.076 0.093 -3.281; H -2.319 1.390 -0.068; H -3.506 1.344 -1.348; H -1.934 2.063 -1.672; C -3.128 -6.048 -0.217; C -4.364 -5.187 -0.397; N -4.022 -3.807 -0.499; C -5.190 -2.996 -0.658; H -2.590 -5.763 0.693; H -2.448 -5.927 -1.066; H -3.377 -7.109 -0.138; H -4.916 -5.547 -1.290; H -5.053 -5.380 0.452; H -4.929 -1.924 -0.733; H -5.775 -3.223 -1.571; H -5.906 -3.071 0.186"}}, {"species": "Sr(NEtMe)2", "name": "bis(ethylmethylamido)strontium", "formula": "C6H16N2Sr", "spin": "singlet", "starts_relaxed": {"by the learned potential": 44, "by DFT, until clearly higher": 3}, "in_PBE0-D3(BJ)": {"bonds_to_the_centre": [{"ligand": "NEtMe", "count": 2, "distances_Å": {"Sr–N": 2.303}, "bond_order": 0.35, "relaxed_force_constant_N_per_m": 149, "ligand's_intrinsic_charge_e": -0.92}], "angles_degrees": {"N–Sr–N": [123]}, "centre's_charge_e": {"intrinsic": 1.84, "Bader": 1.56}, "dipole_moment_D": 5.26, "highest_filled_level_eV": -4.59, "orbital_gap_eV": 3.3, "zero_point_energy_kJ_per_mol": 565.5, "entropy_at_298_K_J_per_mol_K": 486, "strongest_harmonic_infrared_bands_[cm⁻¹,km/mol]": [[1237, 195], [2878, 542], [2905, 516], [2921, 145], [3042, 235]], "atoms_Å": "Sr 0.000 0.000 0.000; C 0.902 0.820 -2.981; C -0.573 1.191 -2.992; N -1.204 0.908 -1.740; C -2.592 1.268 -1.782; H 1.450 1.391 -2.219; H 1.040 -0.254 -2.794; H 1.385 1.033 -3.936; H -1.053 0.651 -3.832; H -0.652 2.263 -3.264; H -3.083 1.053 -0.826; H -3.158 0.721 -2.559; H -2.755 2.342 -1.988; C 1.304 -1.271 2.654; C -0.134 -1.050 3.093; N -0.930 -0.476 2.052; C -2.279 -0.280 2.498; H 1.358 -1.962 1.801; H 1.913 -1.708 3.446; H 1.786 -0.323 2.377; H -0.538 -2.023 3.437; H -0.118 -0.415 4.002; H -2.353 0.398 3.369; H -2.895 0.159 1.705; H -2.776 -1.220 2.802"}}], "notes_on_the_results": {"remarks": ["The dimer is bridged by 3 NEtMe."]}, "run_times": ["search over shapes, conformers and spins, with the learned potential OrbMol-v2, 2 runs (25 to 50 atoms): 199 to 676 s each on 4 vCPUs (AMD EPYC, Intel Xeon).", "PBE0-D3(BJ) relaxations and vibrations, in the DFT code (50 atoms): 1,299 s on 32 vCPUs (AMD EPYC).", "single points in four functionals, with PBE0's charges and bond orders, in the DFT code (50 atoms): 799 s on 32 vCPUs (Intel Xeon).", "PBE0-D3(BJ) relaxations and vibrations, in the DFT code (25 atoms): 250 s on 8 vCPUs (AMD EPYC).", "single points in four functionals, with PBE0's charges and bond orders, in the DFT code (25 atoms): 135 s on 8 vCPUs (AMD EPYC).", "PBE0 single points without and with spin–orbit coupling, in the DFT code (50 atoms): 57 s on 16 vCPUs (AMD EPYC).", "PBE0 single points without and with spin–orbit coupling, in the DFT code (25 atoms): 9 s on 8 vCPUs (AMD EPYC)."]}